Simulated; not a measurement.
{"formula": "Y4Pd3", "space_group": "R-3m", "property": "relaxed structure and formation energy", "method": {"name": "r²SCAN", "program": "dft", "known_error": "On alloys and other crystals with few anions or none in our tests, it missed measured formation enthalpies by 0.05 eV per atom and volumes by 1.5% on average. Its competing phases and elements may have used any of our builds. Put on one zero, their energies agreed within 0.13 meV per atom in nine of ten, but about one magnetic run in fifty ended in another state."}, "notes": ["A learned potential took the relaxation's first steps, and DFT finished it. No distortion of lower symmetry was looked for, except any that an order of spins or orbitals brings, so the crystal may be unstable against one.", "The hull is built from a list of measured and predicted phases of these elements, in the same method. Most of those were relaxed by a learned potential and then loosely by DFT, which in a few left the potential's cell as it was.", "In our tests the cohesive energies of 22 transition metals missed by 0.4 eV per atom on average, and a compound carries its elements' errors in proportion.", "The states at the Fermi level are averaged over about 0.1 eV.", "A label such as Y1 counts that element's sites, in the structure's order.", "The formation energy is relative to hcp Y (ferromagnetic in r²SCAN, unlike the real metal; the moments lower that metal by about 40 meV per Y atom) and fcc Pd (ferromagnetic in r²SCAN, unlike the real metal; the moments lower that metal by about 10 meV per Pd atom).", "Our list of phases has no other structure of this formula, so none was compared."], "structure": {"cell": {"a": 4.912, "c": 24.11}, "sites": [["Y", "6c", 0, 0, 0.1254], ["Y", "6c", 0, 0, 0.3756], ["Pd", "3a", 0, 0, 0], ["Pd", "6c", 0, 0, 0.2497]], "relaxed_in": "r²SCAN", "before_relaxation": {"source": "a calculated one from the Alexandria database", "space_group": "R-3m", "cell": {"a": 4.941, "c": 24.233}, "sites": [["Y", "6c", 0, 0, 0.1253], ["Y", "6c", 0, 0, 0.3755], ["Pd", "3a", 0, 0, 0], ["Pd", "6c", 0, 0, 0.2494]]}}, "values": {"formation_energy_eV_per_atom": -0.722, "energy_above_hull_meV_per_atom": 73, "cohesive_energy_eV_per_atom": 4.83, "band_gap_eV": 0.0, "states_at_fermi_level_per_eV_per_atom": 0.69, "unenhanced_sommerfeld_coefficient_mJ_per_K2_per_mol_of_atoms": 1.62, "density_g_per_cm3": 6.67, "volume_Å3_per_atom": 23.99, "magnetic_order": "none", "dimensions_of_bonding": 3, "is_polar": false, "nearest_neighbours_Å": {"Y–Pd": 3.0}, "neighbours": {"Y1": "5 Pd (1 at 3.00, 3 at 3.01 and 1 at 3.02 Å) and 6 Y at 3.47 Å", "Y2": "7 Pd (6 at 3.01 and 1 at 3.03 Å) and 6 Y (3 at 3.47 and 3 at 3.49 Å)", "Pd1": "8 Y (6 at 3.01 and 2 at 3.02 Å) and 6 Pd at 3.48 Å", "Pd2": "8 Y (1 at 3.00, 6 at 3.01 and 1 at 3.03 Å) and 3 Pd at 3.48 Å"}, "lowest_mixture_of_other_formulas": [{"formula": "YPd", "space_group": "Cmcm", "share_of_atoms": 0.714, "formation_energy_eV_per_atom": -0.921, "structure_is_from": "the Materials Project"}, {"formula": "Y3Pd", "space_group": "Pnma", "share_of_atoms": 0.286, "formation_energy_eV_per_atom": -0.481, "structure_is_from": "the Materials Project"}], "energy_above_that_mixture_meV_per_atom": 73}, "notes_on_the_results": {"notes": ["No lower state came from starting with parallel or opposed spins."]}, "run_times": {"relaxation_and_ground_state": ["The learned potential PET-MAD, first guess at the structure, which DFT may not use (7 atoms): 12 s on 4 vCPUs (AMD EPYC).", "r²SCAN single point, 11 runs: from 6 s (7 atoms, 196 k-points, light settings) to 21 s (14 atoms, 98 k-points, spin-polarised, light settings) on 4 vCPUs (AMD EPYC), summing to 2.3 min.", "r²SCAN relaxation (7 atoms, 256 k-points, 4 steps): 15 s on 4 vCPUs (AMD EPYC).", "r²SCAN single point with band energies (7 atoms, 256 k-points, bands at 150 k-points): 13 s on 4 vCPUs (AMD EPYC).", "Together these used 12 vCPU-minutes."]}}